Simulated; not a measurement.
{"material": "amorphous SiO₂/largely crystalline HfO₂ with an oxide layer of 50% Dy and 50% Lu", "family": "dipole layers between amorphous silica and largely crystalline hafnia", "design": {"dopant": "Lu", "codopant": "Dy", "share": 50}, "added_cations_1e14_per_cm2": {"Dy": 3.63, "Lu": 3.63}, "method": "Learned potentials made this structure. NEP89 quenched the two films, and PET-MAD relaxed them, and then, with every mass set to 25 u, melted the middle of the stack at 5000 K, held it at 3200 K for 4.5 ps, cooled it to 1400 K in 9 ps and then to 100 K, and relaxed it. r²SCAN in our DFT code at 500 eV (PAW, Γ point, dipole correction) then relaxed it for up to 12 steps, towards 0.12 eV/Å. Atoms tagged 0 stayed where the potentials put them, and those tagged 2 moved as one body. The undoped stacks' and crystalline oxides' values were calculated beforehand in our DFT code, with the same PAW files. A threshold shift is the vacuum step of a blank, which is the same stack with a layer of HfO₂, less this stack's. The learned potential is poor for open 4f shells, so it melted Y in place of Dy, and only the DFT relaxation tells the two apart. There Dy is trivalent, with its 4f electrons held in the core, so their levels are left out of the gap.", "check_against_measurements": "This method missed its check: for six elements, differences between mean shifts were 0.32 V off, where 0.25 was allowed and predicting no change gives 0.44. That supports a large change's direction, and not its size. The other quantities are unchecked. Measured with Dy alone, in other stacks: about −0.25 V from a 1 nm cap, of which an unknown share reached the interface (Van Elshocht et al., Journal of Vacuum Science and Technology B 27, 209, 2009). No measured shift was compared for Lu.", "limits": "There is no silicon channel, gate metal or fixed charge, and the layer was put at the interface by hand. The potentials have no explicit long-range electrostatics. PET-MAD's energies favour large dipoles more than r²SCAN's do, so it probably exaggerates differences between layers. The slab's free faces can set its gap. The melt's height is fixed by an assumed volume for each oxide, which the added thickness mostly repeats.", "note": "This is one small glass. Its step scatters from glass to glass by 0.6 to 1.2 V, depending on the layer, so only the mean of many is a prediction. A state's shares are as our DFT code divides it among the atoms, and another division would give other shares.", "caution": "Some of these results are doubtful; see the notes after them.", "zero_of_the_shifts": "The blank only adds HfO₂ to HfO₂, which should shift nothing, yet its vacuum step lies 0.26 ± 0.05 V from that of the stack with no layer, for an unknown cause. So the zero of these shifts is unsure by about that much, and those from the blank were mostly more negative than the measured ones.", "threshold_shift_of_all_cells_V": {"mean": -0.386, "standard_error": 0.072, "cells": 128, "mean_from_the_stack_with_no_layer": -0.121}, "r2SCAN": {"vacuum_step_hafnia_less_silica_eV": -0.944, "slab_gap_eV": 4.152, "highest_filled_state_shares": {"O": 0.96, "Si": 0.0, "Hf": 0.04, "Lu": 0.0, "Dy": 0.0}, "lowest_empty_state_shares": {"O": 0.41, "Si": 0.0, "Hf": 0.59, "Lu": 0.0, "Dy": 0.0}, "threshold_shift_V": -0.557, "largest_force_left_eV_per_angstrom": 0.258, "dopants": {"Dy": {"effective_coordination_number": 6.0, "oxygen_bond_angstrom": 2.316, "share_of_its_oxygens_on_Si": 0.54, "share_of_its_oxygens_on_Hf": 0.46}, "Lu": {"effective_coordination_number": 5.15, "oxygen_bond_angstrom": 2.213, "share_of_its_oxygens_on_Si": 0.6, "share_of_its_oxygens_on_Hf": 0.35}}, "Si_O_Si_bridges": 39, "oxygens_on_one_Si": 18, "O_O_bonds": 0}, "structure_from_the_learned_potentials": {"cell_angstrom": [10.5, 10.5, 29.0], "elements": "O Si O O O O Si O O O Si O O O Si O O Si O Si O Si O O O Si O Si Si O Si Si O O O O Si O O O O O Si O O O O O Si Si Si Si O O O O O O O O Si O O Si Si Si O O Si O Si O O Hf O Hf Hf Hf Hf O Hf O Hf Hf O O Hf O Hf O Hf O Hf O O Hf O O O Hf O Hf O O O O O O O O O O Hf O O O O O O O O O O O Hf Hf Hf O Hf O O Hf O O O O Hf O Hf O Hf O O O O Lu O Dy O Lu O O O Dy O Lu O O O O Dy Lu Dy O", "tags": "01010000100110100100010101110100001000111101111011010101101111101001001111221122122112121211222211111221222112212122211112221221111212111222212111111111111111111111", "positions_angstrom": [[2.121, 7.28, 5.196], [6.78, 8.45, 9.899], [10.264, 1.556, 7.931], [5.803, 7.236, 10.547], [2.691, 8.242, 7.685], [8.355, 8.876, 6.75], [4.831, 10.38, 6.08], [0.05, 10.174, 5.97], [2.315, 7.727, 16.176], [6.27, 8.581, 8.318], [0.687, 0.964, 6.707], [1.762, 9.567, 11.377], [1.266, 2.619, 10.008], [10.127, 7.461, 5.567], [1.297, 8.009, 11.335], [0.096, 8.623, 7.983], [5.405, 4.219, 6.346], [5.989, 5.649, 10.012], [1.073, 3.748, 7.536], [0.381, 2.865, 8.69], [3.674, 9.359, 5.501], [1.312, 2.892, 11.615], [3.021, 3.514, 5.673], [6.728, 9.851, 10.724], [0.8, 4.905, 5.212], [5.243, 4.427, 12.769], [8.146, 3.367, 11.22], [2.392, 9.286, 15.727], [0.868, 6.426, 5.78], [5.425, 4.638, 11.145], [1.425, 3.586, 5.96], [3.498, 0.993, 8.302], [4.831, 1.484, 5.605], [4.603, 10.494, 7.672], [5.92, 8.866, 17.533], [6.742, 6.724, 6.588], [9.913, 8.779, 6.52], [4.023, 2.496, 7.904], [3.33, 0.687, 9.866], [2.047, 4.348, 11.827], [8.278, 7.874, 10.202], [9.575, 5.67, 11.062], [6.857, 8.356, 6.832], [6.386, 0.333, 15.626], [6.399, 9.4, 13.262], [9.653, 3.819, 9.142], [7.512, 5.32, 9.63], [1.055, 6.288, 7.398], [6.964, 9.688, 16.546], [8.738, 4.481, 10.282], [1.317, 7.613, 8.288], [8.977, 7.13, 11.495], [0.813, 2.128, 5.557], [10.293, 8.031, 11.862], [2.126, 0.716, 7.45], [4.091, 10.215, 12.278], [10.489, 2.706, 12.5], [6.137, 9.443, 5.836], [8.733, 0.276, 12.499], [1.481, 7.37, 9.868], [2.922, 0.245, 11.36], [4.277, 3.195, 13.261], [6.472, 1.373, 12.651], [5.452, 5.758, 6.959], [7.158, 10.416, 12.243], [3.242, 7.932, 6.168], [4.287, 6.706, 6.352], [6.638, 4.422, 13.597], [4.372, 2.923, 6.361], [5.309, 5.519, 8.566], [2.478, 5.533, 12.867], [8.06, 7.042, 12.801], [7.878, 4.62, 20.143], [5.54, 3.661, 16.842], [2.578, 3.277, 21.783], [4.328, 4.691, 22.269], [3.122, 3.501, 14.978], [9.61, 3.722, 19.469], [4.328, 9.939, 22.282], [6.082, 5.803, 21.989], [6.086, 8.818, 19.607], [9.577, 3.274, 21.787], [0.828, 4.689, 22.269], [2.713, 6.858, 19.957], [10.281, 3.165, 17.339], [2.578, 0.551, 21.986], [9.45, 10.472, 19.244], [4.327, 8.565, 23.754], [1.402, 1.707, 16.925], [7.824, 3.316, 23.742], [2.613, 10.247, 19.217], [8.908, 1.902, 19.1], [9.579, 2.023, 23.371], [2.577, 8.525, 21.799], [4.324, 3.319, 23.74], [0.829, 9.937, 22.282], [0.792, 10.209, 20.122], [6.092, 5.57, 17.632], [9.254, 1.684, 14.896], [9.473, 7.05, 19.842], [7.774, 9.853, 20.179], [7.83, 4.689, 22.272], [0.827, 6.123, 23.8], [7.361, 7.169, 19.778], [4.328, 0.88, 23.799], [6.075, 3.279, 21.785], [6.075, 8.527, 21.799], [0.964, 4.078, 20.069], [4.542, 2.275, 15.732], [0.828, 0.879, 23.801], [0.831, 3.318, 23.74], [9.695, 8.498, 18.519], [2.578, 7.27, 23.378], [4.114, 5.023, 20.232], [7.833, 6.123, 23.803], [9.578, 0.546, 21.991], [6.08, 0.552, 21.989], [2.476, 5.666, 18.335], [1.904, 5.095, 14.316], [7.981, 8.648, 15.772], [0.822, 6.893, 20.428], [9.579, 5.801, 21.985], [9.576, 8.523, 21.798], [4.328, 6.124, 23.798], [6.082, 5.54, 19.578], [7.826, 9.937, 22.284], [6.078, 2.027, 23.37], [9.78, 5.577, 18.52], [2.858, 3.729, 19.103], [2.283, 1.762, 18.798], [4.795, 3.286, 18.593], [2.579, 2.028, 23.368], [2.283, 3.582, 16.973], [2.577, 5.804, 21.984], [2.194, 7.087, 12.371], [7.942, 0.03, 17.571], [8.709, 1.839, 16.79], [7.828, 0.878, 23.804], [9.58, 7.27, 23.378], [0.828, 8.565, 23.754], [6.08, 7.272, 23.38], [4.822, 7.233, 19.419], [7.823, 8.563, 23.756], [4.42, 9.989, 20.09], [9.73, 6.591, 15.771], [9.994, 8.584, 16.392], [4.286, 4.92, 15.868], [0.196, 0.715, 13.547], [4.14, 5.717, 13.002], [8.121, 2.664, 13.081], [2.522, 10.368, 17.022], [2.152, 1.517, 12.098], [7.447, 3.286, 16.591], [4.436, 6.976, 16.828], [10.381, 0.431, 17.38], [7.664, 6.702, 14.774], [5.615, 7.251, 15.009], [0.921, 9.621, 15.028], [1.765, 1.926, 14.958], [3.678, 9.508, 14.765], [0.721, 5.356, 16.806], [4.992, 0.791, 14.134], [4.709, 8.119, 13.245], [2.544, 8.382, 18.753]]}, "structure_after_r2SCAN": {"cell_angstrom": [10.5, 10.5, 29.0], "elements": "O Si O O O O Si O O O Si O O O Si O O Si O Si O Si O O O Si O Si Si O Si Si O O O O Si O O O O O Si O O O O O Si Si Si Si O O O O O O O O Si O O Si Si Si O O Si O Si O O Hf O Hf Hf Hf Hf O Hf O Hf Hf O O Hf O Hf O Hf O Hf O O Hf O O O Hf O Hf O O O O O O O O O O Hf O O O O O O O O O O O Hf Hf Hf O Hf O O Hf O O O O Hf O Hf O Hf O O O O Lu O Dy O Lu O O O Dy O Lu O O O O Dy Lu Dy O", "tags": "01010000100110100100010101110100001000111101111011010101101111101001001111221122122112121211222211111221222112212122211112221221111212111222212111111111111111111111", "positions_angstrom": [[2.121, 7.28, 5.196], [6.818, 8.496, 9.853], [10.264, 1.556, 7.931], [5.878, 7.25, 10.527], [2.691, 8.242, 7.685], [8.355, 8.876, 6.75], [4.831, 10.38, 6.08], [0.05, 10.174, 5.97], [2.328, 7.32, 15.818], [6.27, 8.581, 8.318], [0.687, 0.964, 6.707], [1.791, 9.528, 11.442], [1.352, 2.504, 9.911], [10.127, 7.461, 5.567], [1.27, 7.974, 11.358], [0.096, 8.623, 7.983], [5.405, 4.219, 6.346], [6.096, 5.661, 9.961], [1.073, 3.748, 7.536], [0.381, 2.865, 8.69], [3.674, 9.359, 5.501], [1.409, 2.791, 11.51], [3.021, 3.514, 5.673], [6.721, 9.949, 10.552], [0.8, 4.905, 5.212], [5.247, 4.399, 12.67], [8.285, 3.74, 11.585], [2.545, 8.87, 15.342], [0.868, 6.426, 5.78], [5.614, 4.642, 11.104], [1.425, 3.586, 5.96], [3.498, 0.993, 8.302], [4.831, 1.484, 5.605], [4.603, 10.494, 7.672], [6.106, 8.546, 17.136], [6.742, 6.724, 6.588], [9.913, 8.779, 6.52], [4.023, 2.496, 7.904], [3.38, 0.568, 9.823], [2.046, 4.295, 11.632], [8.323, 7.976, 10.163], [9.761, 5.849, 10.879], [6.857, 8.356, 6.832], [6.679, 0.179, 15.494], [6.643, 9.362, 13.056], [9.66, 3.724, 9.282], [7.62, 5.344, 9.579], [1.055, 6.288, 7.398], [7.183, 9.355, 16.221], [8.838, 4.584, 10.373], [1.317, 7.613, 8.288], [8.998, 7.184, 11.439], [0.813, 2.128, 5.557], [10.264, 8.146, 11.905], [2.126, 0.716, 7.45], [4.227, 10.06, 12.159], [10.625, 2.519, 12.426], [6.137, 9.443, 5.836], [8.847, 0.324, 12.138], [1.471, 7.407, 9.869], [3.035, 0.142, 11.316], [4.262, 3.147, 12.914], [6.594, 1.35, 12.602], [5.452, 5.758, 6.959], [7.274, 10.456, 12.038], [3.242, 7.932, 6.168], [4.287, 6.706, 6.352], [6.482, 4.387, 13.738], [4.372, 2.923, 6.361], [5.309, 5.519, 8.566], [2.473, 5.428, 12.727], [7.984, 6.85, 12.624], [8.196, 4.08, 19.592], [5.987, 3.606, 15.927], [2.961, 2.757, 21.276], [4.711, 4.171, 21.762], [3.211, 3.197, 14.667], [9.993, 3.292, 18.94], [4.711, 9.418, 21.775], [6.465, 5.283, 21.482], [6.473, 8.25, 19.151], [9.96, 2.753, 21.28], [1.211, 4.168, 21.762], [3.102, 6.438, 19.522], [10.445, 2.713, 16.924], [2.961, 0.031, 21.479], [9.808, 10.061, 18.845], [4.71, 8.044, 23.247], [1.614, 1.331, 16.567], [8.207, 2.796, 23.235], [3.028, 9.83, 18.759], [9.173, 1.459, 18.697], [9.962, 1.502, 22.864], [2.96, 8.005, 21.292], [4.708, 2.799, 23.233], [1.212, 9.416, 21.775], [1.206, 9.767, 19.624], [6.726, 5.346, 16.829], [9.582, 1.03, 14.656], [9.835, 6.665, 19.329], [8.166, 9.286, 19.709], [8.213, 4.169, 21.765], [1.211, 5.603, 23.293], [7.753, 6.633, 19.224], [4.712, 0.36, 23.292], [6.458, 2.758, 21.278], [6.459, 8.006, 21.292], [1.399, 3.604, 19.503], [4.756, 2.085, 15.326], [1.212, 0.359, 23.294], [1.214, 2.797, 23.233], [10.109, 8.099, 18.035], [2.961, 6.75, 22.871], [4.497, 4.522, 19.742], [8.217, 5.602, 23.296], [9.961, 0.026, 21.484], [6.463, 0.031, 21.482], [2.895, 5.331, 17.852], [1.943, 4.835, 14.136], [8.103, 8.335, 15.351], [1.209, 6.438, 19.914], [9.962, 5.281, 21.478], [9.959, 8.002, 21.291], [4.711, 5.604, 23.291], [6.449, 4.936, 18.836], [8.21, 9.416, 21.777], [6.462, 1.507, 22.863], [10.14, 5.167, 18.063], [3.264, 3.369, 18.539], [2.846, 1.359, 18.272], [5.432, 3.32, 17.843], [2.962, 1.507, 22.861], [2.406, 3.261, 16.602], [2.96, 5.283, 21.477], [2.07, 6.964, 12.346], [8.275, -0.471, 17.239], [8.877, 1.383, 16.419], [8.212, 0.357, 23.297], [9.963, 6.749, 22.871], [1.211, 8.044, 23.247], [6.463, 6.752, 22.873], [5.241, 6.654, 18.804], [8.206, 8.043, 23.249], [4.819, 9.471, 19.639], [9.919, 6.349, 15.401], [10.14, 8.373, 15.902], [4.35, 4.71, 15.479], [0.396, 0.35, 13.11], [4.119, 5.678, 12.791], [8.381, 2.447, 13.184], [2.684, 9.933, 16.627], [2.306, 1.452, 11.984], [7.842, 2.855, 15.526], [4.576, 6.739, 16.479], [10.626, 0.042, 16.99], [7.772, 6.282, 14.669], [5.786, 7.035, 14.69], [1.169, 9.266, 14.544], [2.021, 1.509, 14.644], [3.939, 9.027, 14.544], [1.117, 5.308, 16.327], [5.182, 0.449, 14.014], [5.094, 7.888, 12.911], [3.091, 7.953, 18.261]]}, "notes_on_the_results": {"known_limit": "Where our DFT code holds a lanthanide's 4f shell in the core, it uses pslibrary's PAW files with an added f projector. That projector was set by agreement with VASP, so a repeat in VASP isn't wholly independent. "}, "run_times": ["melt and quench of 2 cells with the learned potential PET-MAD, 64 runs (164 atoms): 3,044 to 5,144 s each on 4 vCPUs (AMD EPYC).", "r²SCAN relaxation in our DFT code, 128 runs (164 atoms): 127 to 1,263 s each on 16 vCPUs (AMD EPYC, Intel Xeon).", "HSE06 single point in our DFT code, 4 runs (164 atoms): 567 to 900 s each on 16 vCPUs (AMD EPYC)."]}